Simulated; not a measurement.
{"formula": "TiReSi", "space_group": "P-62m", "property": "plasma frequency and Fermi velocity", "method": {"name": "r²SCAN", "program": "The DFT code and BoltzTraP2 26.3.1", "known_error": "In our tests on 28 metals, its plasma frequencies missed the measured ones by 13% in the median and were mostly too high, most of all in the magnets Fe and FeSn, at 1.7 and 2.6 times the measured."}, "notes": ["BoltzTraP2 interpolated the bands from 360 irreducible k-points. The sums over the Fermi surface are at 300 K, without spin–orbit coupling. The plasma frequency is Drude's, unscreened. All electrons are taken to have one mean free path λ, which isn't calculated. Correlations that make electrons heavier are left out."], "structure": {"cell": {"a": 6.778, "c": 3.228}, "sites": [["Ti", "3f", 0.4023, 0, 0], ["Re", "3g", 0.7379, 0, 0.5], ["Si", "1a", 0, 0, 0], ["Si", "2d", "1/3", "2/3", 0.5]], "relaxed_in": "r²SCAN", "starting_structure": "a calculated one from the Materials Project"}, "values": {"plasma_frequency_eV": 2.31, "rms_fermi_velocity_1e5_m_per_s": 3.79, "resistivity_times_mean_free_path_1e-16_ohm_m2": 35.7, "lowest_plasma_frequency_eV": 1.74, "highest_plasma_frequency_eV": 3.15, "resistivity_times_mean_free_path_along_best_axis_1e-16_ohm_m2": 19.6, "resistivity_times_mean_free_path_along_worst_axis_1e-16_ohm_m2": 60.7}, "ground_state": {"method": "r²SCAN", "program": "dft", "energy_above_hull_meV_per_atom": 0, "magnetic_order": "none"}, "notes_on_the_results": {"notes": ["The plasma frequency is 1.74 eV in the ab plane and 3.15 along c, with a root mean square of 2.31. On their own k-mesh, these sums have 0.20 states per eV and atom at the Fermi level.", "The resistivity times λ is 60.7 × 10⁻¹⁶ Ω m² in the ab plane and 19.6 along c, with a harmonic mean of 35.7."]}, "run_times": {"this_property": ["r²SCAN single point with band energies, 2 runs (9 atoms, 432 k-points): 14 s (bands at 64 k-points) and 23 s (bands at 154 k-points) on 4 vCPUs (AMD EPYC).", "r²SCAN single point with band energies, 3 runs (9 atoms, 432 k-points): from 13 s (bands at 320 k-points) to 16 s (bands at 360 k-points) on 16 vCPUs (AMD EPYC), summing to 44 s.", "BoltzTraP2, band interpolation and Boltzmann transport, 3 runs (9 atoms, 4 bands): from 3 s (64 irreducible k-points) to 4 s (360 irreducible k-points) on 4 vCPUs (AMD EPYC), summing to 10 s.", "Together these used 15 vCPU-minutes."]}}